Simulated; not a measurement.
{"formula": "RbCaFe2Cl8", "space_group": "C2/m", "property": "magnetic ground state among collinear orders", "method": {"name": "r²SCAN+U+rVV10 (U = 2.5 eV on Fe)", "program": "dft", "known_error": "On oxides and halides with a U in our tests, it told rightly whether a magnet has a net moment or is an antiferromagnet in 158 of 184, missed measured ordered moments by 0.3 μB on average, and gave an order to 10 of 11 that really have none. Its competing phases and elements may have used any of our builds. Put on one zero, their energies agreed within 0.13 meV per atom in nine of ten, but about one magnetic run in fifty ended in another state."}, "notes": ["The moments are spins alone, and a site's is that within a sphere whose radius is about 0.4 of its atom's shortest bond.", "A label such as Cl1 counts that element's sites, in the structure's order."], "caution": "Some of these results are doubtful; see the notes after them.", "values": {"magnetic_order": "ferromagnetic", "kind_of_order_is_decided_in_this_method": false, "net_moment_μB_per_formula_unit": 9.0, "magnetisation_T": 0.3, "site_moments_μB": {"Fe": 3.72, "Cl1": 0.09, "Cl2": 0.11, "Cl3": 0.08}, "spin_polarisation_at_fermi_level_percent": -100, "whole_band_gap_of_the_insulating_spin_eV": 5.41, "list_of_orders": [{"order": "parallel spins", "energy_meV_per_magnetic_atom": 0}, {"order": "spins opposed in none of the Fe–Fe pairs at 5.00 Å, all at 5.24 Å and none at 6.05 Å", "energy_meV_per_magnetic_atom": 1.8}, {"order": "spins opposed in none of the Fe–Fe pairs at 5.00 Å, none at 5.24 Å and half at 6.05 Å", "energy_meV_per_magnetic_atom": 4.6}, {"order": "spins opposed in all of the Fe–Fe pairs at 5.00 Å, none at 5.24 Å and half at 6.05 Å", "energy_meV_per_magnetic_atom": 5.3}]}, "structure": {"cell": {"a": 10.3, "b": 7.285, "c": 9.442, "beta": 99.76}, "sites": [["Rb", "2a", 0, 0, 0], ["Ca", "2c", 0, 0, 0.5], ["Fe", "4i", 0.4023, 0, 0.7251], ["Cl", "4i", 0.2637, 0, 0.5113], ["Cl", "4i", 0.3172, 0, 0.9253], ["Cl", "8j", 0.0361, 0.2509, 0.7194]], "relaxed_in": "r²SCAN+U+rVV10 (U = 2.5 eV on Fe)", "starting_structure": "a calculated one from the Alexandria database"}, "ground_state": {"method": "r²SCAN+U+rVV10", "program": "dft", "energy_above_hull_meV_per_atom": 88}, "notes_on_the_results": {"notes": ["By their coarse meshes of k-points, the list's energies can be several meV off.", "The polarisation is averaged over about 0.1 eV, and is negative since it favours the minority spin.", "The magnetic order is undecided, since the lowest states are too close to rank with confidence. One of them has opposed spins and no net moment, and the values are for another.", "This is the lowest state found from 19 collinear starts. The list's distances and energies, per Fe, are from rougher runs with fewer k-points, on the structure relaxed from parallel spins. With the full k-points, and relaxed only where that promised a gain, the best other state lies 1.8 meV per Fe higher. The list leaves out further states, from +5.9 up.", "The electrons with a U may settle in several states, and this is the lowest that a search found in this cell.", "The ground state's Fermi level lies about 0.1 eV above a gap of about 1.4 eV, with 1 electron between them for every 12 atoms, and about 0.1 eV below a gap of about 1.5 eV, with 1 hole between them for every 12 atoms. It is a half-metal, with its gap in the majority spin.", "The crystal comes out as a metal with its U, which suits insulators: a U favours moments, and an order of charges or orbitals that would open a gap can be missed."]}}